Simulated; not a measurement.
{"what": "The passage of one Co atom through monolayer h-BN with no defect, at 6% biaxial tension.", "series": ["Metals through monolayer h-BN with no defect, at 6% biaxial tension (the metal changes)", "Co through monolayer h-BN with no defect, under biaxial tension (the strain changes)"], "method": "Plane-wave PAW DFT in our DFT code, with a smooth cutoff about 510 eV, Gaussian smearing of 0.01 eV, a dipole correction and a search for lower electronic states at each minimum and top. Structures, and every value that names no other method, are from r²SCAN+rVV10 on Γ alone, at its own lattice constant. The values of HSE06+rVV10, rev-vdW-DF2, RPBE are single points at those structures, and not their own minima or saddles. HSE06's rVV10 has our DFT code's own fitted damping. RPBE has no dispersion. The periodic cell is neutral, with one guest, and the sheet free-standing, with no substrate, metal film or field. Energies are static, with no zero-point or thermal terms, and with collinear spin and no spin–orbit coupling.", "search": "The learned potential PET-MAD-S 1.6 proposed the structures: it dropped the atom on up to ten spots of each face (or of one, where they're alike) and put it at 16 random places in the sheet, all within 2.3 Å of the cell's middle, and relaxed 6 ways through, of which 1 had its minima relaxed in DFT. The minima and tops given here were then relaxed in r²SCAN+rVV10, with every atom free and the cell fixed, the tops by a climbing elastic band. The atom was also dropped on any of the usual sites that those lacked in r²SCAN+rVV10 itself. The path is the lowest over all those hops, which may be joined through copies by symmetry. Hops that looked far lower than the highest weren't climbed. No path was tried on which the atom stays behind in place of one of the sheet's, so a lower route may exist.", "lab_check": "The barriers are unchecked, as we found no measured one for a metal's passage through a known opening. Against related measurements, mostly on supported sheets or bulk crystals, r²SCAN+rVV10 missed two of our marks. Taking a top under the free atom's energy plus 0.3 eV as passable, it gave 4 of 5 reported outcomes (3 of them inferred with DFT's help), but not the only one that was blocked, Au at bilayer silica. For K on graphene it gave a binding 46% (0.46 eV) stronger, and a height just over 7% lower, than those on graphite, against marks of 25% and 7%. It met our marks on 6 bond lengths in graphene's holes (1.2% off on average; 4 are EXAFS fits of N-doped carbon powders) and on adatoms' sites and magnetism (5 of 6 right, but not Co's site).", "known_errors": "The search can miss a lower path or minimum. A second one, with other random starts and twice the effort, moved 5 of 58 random cases' barriers by over 0.1 eV: one down by 0.4 eV (53%), and four up by 8 to 14%. Another learned potential led DFT to a barrier over 0.1 eV lower in 2 of 27 (by 4 to 5%), and to such a deeper minimum in 1 of 28 (by 7% of its binding). Cells about twice as large moved 10 barriers by 0.05 eV on average (1.5% of their mean, but 45% of the smallest), and their binding energies by up to 7%, though the cases that depend most on the k-mesh weren't among them. In 4 cases VASP, on the same structures, differed by up to 0.02 eV in the barrier (at most 8%) and up to 0.13 eV in the binding energy (29% of that one).", "definitions": "A minimum counts if the guest has pulled none of the sheet's atoms from its place, or else only where no other was found. A landing is the lowest such one that an atom dropped from that side relaxed into, which can lie within the sheet, or at which the proposed paths stopped at over 0.5 Å from the middle on that side, if the way from there has the same top. A barrier is the path's top over that landing, so it leaves out the energy to get away again afterwards. The binding energy is the free atom's and the empty sheet's, less that of the deepest minimum that counts, which needn't lie on the path. A height is over the sheet's middle plane, as that lies about the atom. The solid metal is hcp Co.", "empty_sheet": {"cell": "B36N36", "unstrained_lattice_constant_A": 2.499, "faces_are_alike": true, "widest_straight_channel_radius_to_the_nuclei_A": 1.53, "buckling_A": 0.0, "cell_moment_muB": {"r²SCAN+rVV10": 0.0, "HSE06+rVV10": 0.0, "rev-vdW-DF2": 0.0, "RPBE": 0.0}, "highest_filled_and_lowest_empty_level_from_the_upper_vacuum_eV": {"r²SCAN+rVV10": [-6.24, -1.36], "HSE06+rVV10": [-6.78, -1.17]}}, "free_atom_moment_muB": {"r²SCAN+rVV10": 3.0, "HSE06+rVV10": 3.0, "rev-vdW-DF2": 3.0, "RPBE": 3.0}, "outcome": "In r²SCAN+rVV10 the cell's moment is 3 μB at the upper landing and 1 at the top, so the barrier assumes that the spin changes freely on the way.", "energies": {"barrier_from_above_eV": {"r²SCAN+rVV10": 2.05, "HSE06+rVV10": 2.35, "rev-vdW-DF2": 1.7, "RPBE": 2.33}, "binding_energy_eV": {"r²SCAN+rVV10": 1.01, "HSE06+rVV10": 0.46, "rev-vdW-DF2": 0.79, "RPBE": 0.27}, "top_over_the_free_atom_eV": {"r²SCAN+rVV10": 1.05, "HSE06+rVV10": 1.89, "rev-vdW-DF2": 0.91, "RPBE": 2.07}, "deepest_minimum_over_the_solid_metal_eV": {"r²SCAN+rVV10": 3.89}, "top_over_the_solid_metal_eV": {"r²SCAN+rVV10": 5.94}}, "agreement": {"barrier_from_above": "The 4 functionals span 0.65 eV (32% of r²SCAN+rVV10's value), and agree on the sign.", "binding_energy": "The 4 functionals span 0.74 eV (73% of r²SCAN+rVV10's value), and agree on the sign.", "top_over_the_free_atom": "The 4 functionals span 1.16 eV (110% of r²SCAN+rVV10's value), and agree on the sign."}, "rates": {"about": "log₁₀ of the passages a second of an atom at the upper landing, by Arrhenius's law with an assumed, and not calculated, attempt frequency of 10¹³ per second. It leaves out getting away on the far side, and the atom's leaving by easier ways.", "at_100_C": {"r²SCAN+rVV10": -14.7, "HSE06+rVV10": -18.7, "rev-vdW-DF2": -10.0, "RPBE": -18.5, "spread_in_decades": 8.8}, "at_400_C": {"r²SCAN+rVV10": -2.3, "HSE06+rVV10": -4.6, "rev-vdW-DF2": 0.3, "RPBE": -4.4, "spread_in_decades": 4.9}}, "landing_from_above": {"height_A": 1.72, "nearest_neighbours_A": {"B": [2.29, 2.31, 2.33], "N": [2.31, 2.33, 2.35]}, "guest_hirshfeld_moment_muB": 2.77, "guest_bader_charge_e": 0.16, "largest_move_of_a_sheet_atom_A": 0.03, "cell_moment_muB": {"r²SCAN+rVV10": 3.0, "HSE06+rVV10": 3.0, "rev-vdW-DF2": 3.0, "RPBE": 3.0}, "highest_filled_and_lowest_empty_level_from_the_upper_vacuum_eV": {"r²SCAN+rVV10": [-3.95, -2.19], "HSE06+rVV10": [-3.92, -2.02]}}, "top_of_the_path": {"height_A": 0.0, "nearest_neighbours_A": {"N": [1.76, 1.82, 2.04], "B": [1.79, 1.83, 2.12]}, "guest_hirshfeld_moment_muB": 0.96, "guest_bader_charge_e": 0.4, "sheet_bonds_opened": ["B–N from 1.53 to 2.59 Å", "B–N from 1.53 to 2.46 Å"], "largest_move_of_a_sheet_atom_A": 0.65, "cell_moment_muB": {"r²SCAN+rVV10": 1.0, "HSE06+rVV10": 1.0, "rev-vdW-DF2": 1.0, "RPBE": 1.0}, "highest_filled_and_lowest_empty_level_from_the_upper_vacuum_eV": {"r²SCAN+rVV10": [-4.71, -2.97], "HSE06+rVV10": [-5.69, -1.87]}, "energy_of_bending_the_sheet_alone_eV": 5.61}, "path": {"about": "From above to below, in r²SCAN+rVV10. Energies count from the landing from above, and the images' include the smearing's entropy.", "steps": [{"minimum_eV": 0.0, "height_A": 1.72, "nearest_neighbours_A": {"B": [2.29, 2.31, 2.33], "N": [2.31, 2.33, 2.35]}}, {"hop": "climbed", "top_eV": 1.95, "images_height_A": [1.72, 1.51, 1.17, 0.87, 0.55], "images_eV": [0.0, 0.68, 1.64, 1.95, 1.83], "images_cell_moment_muB": [3.0, 3.0, 1.0, 1.0, 1.0]}, {"minimum_eV": 1.83, "height_A": 0.55, "nearest_neighbours_A": {"B": [1.82, 1.88, 2.18], "N": [1.83, 1.85, 2.13]}}, {"hop": "climbed", "top_eV": 2.05, "images_height_A": [0.55, 0.37, 0.0, -0.34, -0.55], "images_eV": [1.83, 1.93, 2.05, 1.94, 1.83], "images_cell_moment_muB": [1.0, 1.0, 1.0, 1.0, 1.0]}, {"minimum_eV": 1.83, "height_A": -0.55, "nearest_neighbours_A": {"B": [1.82, 1.88, 2.18], "N": [1.83, 1.85, 2.13]}}, {"hop": "a copy of another by symmetry", "top_eV": 1.95, "images_height_A": [-0.55, -0.87, -1.17, -1.51, -1.72], "images_eV": [1.83, 1.95, 1.64, 0.68, 0.0], "images_cell_moment_muB": [1.0, 1.0, 1.0, 3.0, 3.0]}, {"minimum_eV": 0.0, "height_A": -1.72, "nearest_neighbours_A": {"B": [2.29, 2.31, 2.33], "N": [2.31, 2.33, 2.35]}}]}, "structures": {"about": "Cartesian positions in Å, from r²SCAN+rVV10, of the guest and of 24 of the sheet's atoms about its way.", "cell": [[15.896, 0.0, 0.0], [-7.948, 13.767, 0.0], [0.0, 0.0, 14.0]], "empty": ["B 0.00 1.53 0.00", "N 1.32 0.76 0.00", "B -1.32 3.82 0.00", "N 0.00 3.06 0.00", "B 2.65 -3.06 0.00", "B 1.32 -0.76 0.00", "N 2.65 -1.53 0.00", "B 2.65 1.53 0.00", "N 3.97 0.76 0.00", "B 1.32 3.82 0.00", "N 2.65 3.06 0.00", "B 3.97 -0.76 0.00", "N -3.97 0.76 0.00", "B -2.65 -3.06 0.00", "N -1.32 -3.82 0.00", "B -3.97 -0.76 0.00", "N -2.65 -1.53 0.00", "B -2.65 1.53 0.00", "N -1.32 0.76 0.00", "N -2.65 3.06 0.00", "B 0.00 -3.06 0.00", "N 1.32 -3.82 0.00", "B -1.32 -0.76 0.00", "N 0.00 -1.53 0.00"], "landing_from_above": ["Co 0.02 0.03 1.71", "B 0.00 1.55 0.01", "N 1.33 0.77 -0.03", "B -1.33 3.83 0.00", "N 0.00 3.07 0.00", "B 2.66 -3.06 0.00", "B 1.34 -0.78 0.01", "N 2.66 -1.54 0.00", "B 2.67 1.54 0.00", "N 3.98 0.77 0.00", "B 1.33 3.83 0.00", "N 2.65 3.06 0.00", "B 3.98 -0.77 0.00", "N -3.98 0.77 0.00", "B -2.65 -3.06 0.00", "N -1.33 -3.83 0.00", "B -3.98 -0.77 0.00", "N -2.66 -1.54 0.00", "B -2.67 1.54 0.00", "N -1.33 0.77 -0.03", "N -2.65 3.06 0.00", "B 0.00 -3.08 0.00", "N 1.33 -3.83 0.00", "B -1.34 -0.78 0.00", "N 0.00 -1.54 -0.03"], "top_of_the_path": ["Co 0.14 0.25 0.00", "B 0.42 2.02 0.00", "N 1.57 1.28 0.00", "B -1.31 3.91 0.00", "N 0.10 3.37 0.00", "B 2.66 -3.16 0.00", "B 1.29 -1.17 0.00", "N 2.66 -1.64 0.00", "B 2.88 1.75 0.00", "N 4.06 0.81 0.00", "B 1.44 4.04 0.00", "N 2.80 3.26 0.00", "B 3.97 -0.75 0.00", "N -4.09 0.71 0.00", "B -2.73 -3.18 0.00", "N -1.38 -3.93 0.00", "B -4.10 -0.83 0.00", "N -2.83 -1.69 0.00", "B -2.75 1.44 0.00", "N -1.66 0.49 0.00", "N -2.63 3.03 0.00", "B -0.06 -3.22 0.00", "N 1.32 -3.92 0.00", "B -1.63 -0.91 0.00", "N -0.07 -1.77 0.00"]}, "run_times": ["relaxation with r²SCAN+rVV10 in our DFT code (2 atoms): 4 s on 8 vCPUs (AMD EPYC).", "starting structures, relaxed by the learned potential PET-MAD-S 1.6 (72 atoms): 60 s on 4 vCPUs (AMD EPYC).", "r²SCAN+rVV10 relaxations in our DFT code, with searches for lower electronic states, 8 runs (72 to 73 atoms): 38 to 579 s each on 16 vCPUs (AMD EPYC).", "a search for resting places and paths, by the learned potential PET-MAD-S 1.6 (73 atoms): 657 s on 8 vCPUs (AMD EPYC).", "r²SCAN+rVV10 climbing elastic band in our DFT code, with a search for lower electronic states at its top, 2 runs (73 atoms): 536 to 581 s each on 16 vCPUs (AMD EPYC).", "single points in our DFT code, with searches for lower electronic states, by r²SCAN+rVV10, rev-vdW-DF2, RPBE, 4 runs (1 to 73 atoms): 72 to 206 s each on 16 vCPUs (AMD EPYC).", "HSE06+rVV10 single point in our DFT code, started from r²SCAN+rVV10's, with searches for lower electronic states, 4 runs (1 to 73 atoms): 21 to 36 s each on one H200.", "single points in our DFT code, with searches for lower electronic states, by r²SCAN+rVV10 (72 atoms): 45 s on 16 vCPUs (AMD EPYC).", "r²SCAN+rVV10 relaxation of the solid metal in our DFT code (2 atoms): 12 s on 8 vCPUs (AMD EPYC)."]}